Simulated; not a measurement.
{"formula": "V2Mn2Fe2GeSi", "space_group": "P-4m2", "property": "magnetic ground state among collinear orders", "method": {"name": "r²SCAN", "program": "dft", "known_error": "On metals of V to Ni other than oxides and halides in our tests, it told rightly whether a magnet has a net moment or is an antiferromagnet in 82 of 96, made strong magnets' net moments 14% too large on average, and gave moments to 13 of 22 that have no magnetic order. Its competing phases and elements may have used any of our builds. Put on one zero, their energies agreed within 0.13 meV per atom in nine of ten, but about one magnetic run in fifty ended in another state."}, "notes": ["r²SCAN puts the magnetic metals Cr, Fe and Co too low in energy beside many of their compounds, so one that has been made can seem unstable, most of all where that element is among its competing phases."], "caution": "Some of these results are doubtful; see the notes after them.", "structure": {"cell": {"a": 3.978, "c": 5.632}, "sites": [["V", "1a", 0, 0, 0], ["V", "1c", 0.5, 0.5, 0.5], ["Mn", "2g", 0, 0.5, 0.2538], ["Fe", "2g", 0, 0.5, 0.7457], ["Ge", "1b", 0.5, 0.5, 0], ["Si", "1d", 0, 0, 0.5]], "relaxed_in": "r²SCAN", "starting_structure": "a calculated one from the Open Quantum Materials Database"}, "values": {"magnetic_order": "none", "kind_of_order_is_decided_in_this_method": true, "net_moment_μB_per_formula_unit": 0.0}, "ground_state": {"method": "r²SCAN", "program": "dft", "energy_above_hull_meV_per_atom": 52}, "notes_on_the_results": {"notes": ["No lower state came from starting with parallel or opposed spins.", "The ground state's bands, in r²SCAN, touch or overlap only slightly, and that functional can close a real gap."]}}